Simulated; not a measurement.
{"formula": "Li2MnSiO4", "space_group": "Pnma", "property": "orbital make-up of the electronic states", "method": {"name": "r²SCAN+U (U = 1.7 eV on Mn), with Löwdin's projections of the states", "program": "our DFT code", "known_error": "In our tests on eleven compounds of Cr to Ni, VASP's U, which acts on other orbitals than our DFT code's, gave the d states 1 to 9 points more of the valence edge, in one made the lowest empty state another band's, and moved the d states' centre up by up to 0.4 eV and the anion's p down by up to 0.6 in the five where those were compared, while another choice of orbitals often changes a share by 10 to 60% of itself."}, "notes": ["Our DFT code projects the states on free atoms' orbitals, made orthogonal by Löwdin's method, and our own script averages over energy, so counts and shares are approximate.", "A shell's centre is the mean energy of the middle 80% of its filled states, over all its element's atoms, and its marks are the means around their 10% and 90% points. Its count includes its share of the bonds, so a formally empty shell has one too.", "What a shell has below the lowest energy that is counted, as in the 2s bands of N, O and F, is left out, so its count can be short.", "Energies are from the valence-band top, and states are counted down to −12 eV. A shell may have gaps between its marks, so its centre is a mean and needn't be a level. Weight in a distant band can pull a mark far out, and the centre too.", "The U lowers the filled states of the shell that it acts on and raises the empty ones, so these figures depend on its size.", "The shares of the highest filled and the lowest empty state are means over any states that are degenerate with them. Those within 0.3 eV can differ, since a flatter band nearby can outweigh that state.", "The remaining notes are on the crystal's structure and ground state.", "In our tests on oxides of divalent Mn or Ni, the gap in r²SCAN with a U was mostly too narrow, by up to 1.8 eV.", "r²SCAN+U can choose the wrong magnetic order, or give one to a crystal that really has none."], "caution": "Some of these results are doubtful; see the notes after them.", "values": {"filled_shells": {"Mn 3d": {"electrons_per_atom": 5.2, "centre_eV": -1.94, "lower_mark_eV": -4.5, "upper_mark_eV": -0.2}, "Si 3p": {"electrons_per_atom": 0.9, "centre_eV": -4.76, "lower_mark_eV": -5.3, "upper_mark_eV": -2.8}, "O 2p": {"electrons_per_atom": 5.3, "centre_eV": -3.2, "lower_mark_eV": -5.6, "upper_mark_eV": -1.2}}, "shares_within_0.3_eV_of_the_valence_band_top_percent": {"Mn 3d": 50, "O 2p": 46, "Si 3p": 1, "the rest": 4}, "shares_within_0.3_eV_of_the_conduction_band_bottom_percent": {"O 2p": 4, "Mn 3d": 3, "the rest": 93}, "shares_of_the_highest_filled_state_percent": {"Mn 3d": 49, "O 2p": 47, "the rest": 3}, "shares_of_the_lowest_empty_state_percent": {"O 2p": 2, "Mn 3d": 2, "the rest": 96}}, "structure": {"cell": {"a": 10.697, "b": 6.31, "c": 5.009}, "sites": [["Li", "8d", 0.0874, 0.001, 0.1797], ["Mn", "4c", 0.1644, 0.25, 0.6795], ["Si", "4c", 0.3391, 0.25, 0.172], ["O", "4c", 0.1916, 0.25, 0.2674], ["O", "4c", 0.343, 0.25, 0.8453], ["O", "8d", 0.0912, 0.538, 0.7865]], "relaxed_in": "r²SCAN+U (U = 1.7 eV on Mn)", "starting_structure": "a calculated one from the Materials Project"}, "ground_state": {"method": "r²SCAN+U", "program": "our DFT code", "energy_above_hull_meV_per_atom": 0, "magnetic_order": "antiferromagnetic"}, "notes_on_the_results": {"notes": ["The rest of the states lies in shells that aren't named, such as most elements' outer s, or in no orbital, as between the atoms. At the conduction-band bottom it is so large that the named shells are a poor description. Most metals' empty p shells aren't projected on, so their neighbours' counts and shares take in part of that weight."]}, "run_times": {"this_property": ["Our DFT code, r²SCAN+U single point with density of states (64 atoms, 48 k-points, 294-point k-mesh for the density of states, spin-polarised): 4.7 min on 16 vCPUs (AMD EPYC)."]}}